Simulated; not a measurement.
{"formula": "Ta5VMn4", "space_group": "P4/mmm", "property": "relaxed structure and formation energy", "method": {"name": "r²SCAN", "program": "our DFT code", "known_error": "On magnetic metals in our tests, it missed measured formation enthalpies by 0.08 eV per atom and volumes by 2% on average. Its competing phases and elements may have used any of our builds. Put on one zero, their energies agreed within 0.13 meV per atom in nine of ten, but about one magnetic run in fifty ended in another state."}, "notes": ["A learned potential took the relaxation's first steps, and DFT finished it. No distortion of lower symmetry was looked for, except any that an order of spins or orbitals brings, so the crystal may be unstable against one.", "The values with spin–orbit coupling rest on a further run, with no atom moved and the spins started along c. All the others leave it out. In our tests on six compounds, our DFT code and VASP differed by 0.01 eV per atom on average in the coupling's effect on the formation energy.", "The hull is built from a list of measured and predicted phases of these elements, in the same method. Most of those were relaxed by a learned potential and then loosely by DFT, which in a few left the potential's cell as it was.", "In our tests the cohesive energies of 22 transition metals missed by 0.4 eV per atom on average, and a compound carries its elements' errors in proportion.", "The states at the Fermi level are averaged over about 0.1 eV.", "A label such as Ta1 counts that element's sites, in the structure's order.", "The formation energy is relative to bcc Ta, bcc V and antiferromagnetic δ-Mn (lower in r²SCAN than its usual form).", "Our list of phases has no other structure of this formula, so none was compared.", "r²SCAN can give a metal moments that are too large, or that the real one lacks, and can choose the wrong order."], "structure": {"cell": {"a": 3.055, "c": 15.477}, "sites": [["Ta", "1a", 0, 0, 0], ["Ta", "2g", 0, 0, 0.1964], ["Ta", "2g", 0, 0, 0.3927], ["V", "1d", 0.5, 0.5, 0.5], ["Mn", "2h", 0.5, 0.5, 0.0981], ["Mn", "2h", 0.5, 0.5, 0.2945]], "relaxed_in": "r²SCAN", "before_relaxation": {"source": "a calculated one from the Alexandria database", "space_group": "P4/mmm", "cell": {"a": 3.074, "c": 15.521}, "sites": [["Ta", "1a", 0, 0, 0], ["Ta", "2g", 0, 0, 0.1971], ["Ta", "2g", 0, 0, 0.3941], ["V", "1d", 0.5, 0.5, 0.5], ["Mn", "2h", 0.5, 0.5, 0.0984], ["Mn", "2h", 0.5, 0.5, 0.2952]]}}, "values": {"formation_energy_eV_per_atom": -0.103, "energy_above_hull_meV_per_atom": 32, "cohesive_energy_eV_per_atom": 5.84, "band_gap_eV": 0.0, "states_at_fermi_level_per_eV_per_atom": 0.41, "unenhanced_sommerfeld_coefficient_mJ_per_K2_per_mol_of_atoms": 0.97, "density_g_per_cm3": 13.51, "volume_Å3_per_atom": 14.45, "magnetic_order": "antiferromagnetic", "kind_of_order_is_decided_in_this_method": true, "net_moment_μB_per_formula_unit": 0.0, "formation_energy_with_spin_orbit_eV_per_atom": -0.117, "band_gap_with_spin_orbit_eV": 0.0, "states_at_fermi_level_with_spin_orbit_per_eV_per_atom": 0.42, "dimensions_of_bonding": 3, "is_polar": false, "nearest_neighbours_Å": {"Ta–Mn": 2.64, "Ta–V": 2.72}, "neighbours": {"Ta1": "8 Mn at 2.64 Å and 6 Ta (2 at 3.04 and 4 at 3.06 Å)", "Ta2": "8 Mn at 2.64 Å and 6 Ta (2 at 3.04 and 4 at 3.06 Å)", "Ta3": "4 Mn at 2.64 Å, 4 V at 2.72 Å and 6 Ta (1 at 3.04, 4 at 3.06 and 1 at 3.32 Å)", "V": "8 Ta at 2.72 Å, 4 V at 3.06 Å and 2 Mn at 3.18 Å", "Mn1": "8 Ta at 2.64 Å and 6 Mn (2 at 3.04 and 4 at 3.06 Å)", "Mn2": "8 Ta at 2.64 Å, 5 Mn (1 at 3.04 and 4 at 3.06 Å) and 1 V at 3.18 Å"}, "lowest_mixture_of_other_formulas": [{"formula": "TaMn", "space_group": "Pm-3m", "share_of_atoms": 0.733, "formation_energy_eV_per_atom": -0.131, "structure_is_by_analogy": true}, {"formula": "Ta2V3Mn", "space_group": "R-3m", "share_of_atoms": 0.2, "formation_energy_eV_per_atom": -0.191, "structure_is_from": "the Materials Project"}, {"formula": "Ta", "space_group": "P-42_1m", "share_of_atoms": 0.067, "formation_energy_eV_per_atom": -0.01, "lies_below_the_elements_reference": true, "structure_is_from": "the Materials Project"}], "energy_above_that_mixture_meV_per_atom": 32}, "notes_on_the_results": {"notes": ["The relaxed crystal is itself among the listed phases, one from Alexandria."]}, "run_times": {"relaxation_and_ground_state": ["The learned potential PET-OMat, first guess at the structure, which DFT may not use (10 atoms): 7 s on 4 vCPUs (Intel Xeon).", "Our DFT code, r²SCAN single point, 15 runs (10 atoms): from 11 s (324 k-points, light settings) to 50 s (324 k-points, spin-polarised, light settings) on 4 vCPUs (AMD EPYC), summing to 6.8 min.", "Our DFT code, r²SCAN single point, 15 runs (spin-polarised): from 12 s (10 atoms, 676 k-points) to 77 s (40 atoms, 128 k-points, light settings) on 16 vCPUs (AMD EPYC), summing to 6.2 min.", "Our DFT code, r²SCAN relaxation, 7 runs (spin-polarised): from 17 s (10 atoms, 288 k-points, 5 steps) to 39 s (20 atoms, 324 k-points, 3 steps) on 16 vCPUs (AMD EPYC), summing to 2.9 min.", "Our DFT code, r²SCAN single point (10 atoms, 288 k-points, spin-polarised, light settings): 65 s on 4 vCPUs (AMD EPYC).", "Our DFT code, r²SCAN single point with band energies (20 atoms, 324 k-points, bands at 102 k-points, spin-polarised): 52 s on 16 vCPUs (AMD EPYC).", "Our DFT code, r²SCAN single point with density of states (20 atoms, 98 k-points, 784-point k-mesh for the density of states, spin-polarised): 31 s on 16 vCPUs (AMD EPYC).", "Our DFT code, r²SCAN+SOC single point with density of states (20 atoms, 98 k-points, 784-point k-mesh for the density of states): 2.3 min on 16 vCPUs (AMD EPYC).", "Together these used 3.9 vCPU-hours."]}}